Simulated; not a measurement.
{"formula": "BaMgAu4Sn2", "space_group": "R-3m", "property": "Bader charges", "method": {"name": "r²SCAN, with Bader's analysis of the density", "program": "our DFT code", "known_error": "In our tests on over 100 crystals, our DFT code's and VASP's mean charges of an element differed by 0.01 e in the median, and by about 0.3 e at most, in perchlorates, where our DFT code's match a calculation with all the electrons."}, "notes": ["Sites are numbered by element in the order of the structure's list, and are given only where an element's atoms differ by 0.05 e or more.", "A Bader charge is not an oxidation state: in a salt it's usually smaller, and in an alloy it also counts how the atoms share the space.", "Our own script averages the atoms' charges, and gives any maximum of the density on a bond between two like atoms of a non-metal or metalloid to those atoms.", "Electrons between the atoms, as in an electride, count as an atom's unless the density has a maximum there.", "The values leave out spin–orbit coupling."], "structure": {"cell": {"a": 4.737, "c": 29.082}, "sites": [["Ba", "3a", 0, 0, 0], ["Mg", "3b", 0, 0, 0.5], ["Au", "6c", 0, 0, 0.1449], ["Au", "6c", 0, 0, 0.4046], ["Sn", "6c", 0, 0, 0.2425]], "relaxed_in": "r²SCAN", "starting_structure": "a calculated one from the Alexandria database"}, "values": {"mean_charges_e": {"Ba": 1.34, "Mg": 1.64, "Au": -0.98, "Sn": 0.46}, "charges_of_unlike_sites_e": {"Au1": -0.89, "Au2": -1.06}, "mean_basin_volumes_Å3": {"Ba": 27.4, "Mg": 5.7, "Au": 27.3, "Sn": 23.1}}, "ground_state": {"method": "r²SCAN", "program": "our DFT code", "energy_above_hull_meV_per_atom": 84, "magnetic_order": "none"}, "run_times": {"this_property": ["Our DFT code, r²SCAN single point with Bader charges (8 atoms, 578 k-points): 25 s on 4 vCPUs (AMD EPYC)."]}}